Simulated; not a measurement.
{"formula": "ScVO3", "space_group": "R-3", "property": "magnetic ground state among collinear orders", "method": {"name": "r²SCAN+U (U = 1 eV on V)", "program": "dft", "known_error": "On oxides and halides with a U in our tests, it told rightly whether a magnet has a net moment or is an antiferromagnet in 158 of 184, missed measured ordered moments by 0.3 μB on average, and gave an order to 10 of 11 that really have none. Its competing phases and elements may have used one too. Put on one zero, their energies agreed within 0.13 meV per atom in nine of ten, but about one magnetic run in fifty ended in another state."}, "notes": ["The moments are spins alone, and a site's is that within a sphere whose radius is about 0.4 of its atom's shortest bond.", "In our tests on oxides, the gap in r²SCAN with a U missed measured ones by 0.5 eV on average, and was about as often too wide as too narrow."], "caution": "Some of these results are doubtful; see the notes after them.", "structure": {"cell": {"a": 5.197, "c": 14.026}, "sites": [["Sc", "6c", 0, 0, 0.1405], ["V", "6c", 0, 0, 0.3491], ["O", "18f", 0.0092, 0.3042, 0.2522]], "relaxed_in": "r²SCAN+U (U = 1 eV on V)", "starting_structure": "a calculated one from the Alexandria database"}, "values": {"magnetic_order": "ferromagnetic", "kind_of_order_is_decided_in_this_method": false, "net_moment_μB_per_formula_unit": 2.0, "magnetisation_T": 0.43, "site_moments_μB": {"V": 1.55}, "list_of_orders": [{"order": "spins opposed in none of the V–V pairs at 3.03 Å and all at 4.23 Å", "energy_meV_per_magnetic_atom": -0.3}, {"order": "parallel spins", "energy_meV_per_magnetic_atom": 0}, {"order": "spins opposed in 1/6 of the V–V pairs at 3.03 Å and all at 4.23 Å", "energy_meV_per_magnetic_atom": 1.2}, {"order": "spins opposed in 1/3 of the V–V pairs at 3.03 Å and all at 4.23 Å", "energy_meV_per_magnetic_atom": 2.7}, {"order": "spins opposed in all of the V–V pairs at 3.03 Å and all at 4.23 Å", "energy_meV_per_magnetic_atom": 20}]}, "ground_state": {"method": "r²SCAN+U", "program": "dft", "energy_above_hull_meV_per_atom": 46}, "notes_on_the_results": {"notes": ["By their coarse meshes of k-points, the list's energies can be several meV off.", "Another structure of this formula, one from the Materials Project in space group Pnma, lies 11 meV per atom below the crystal.", "The magnetic order is undecided, since the lowest states are too close to rank with confidence. One of them has opposed spins and no net moment, and the values are for another.", "No state is clearly lower than this one, of those found from ten collinear starts. The list's distances and energies, per V, are from rougher runs with fewer k-points, on the structure relaxed from parallel spins. With the full k-points, and relaxed only where that promised a gain, the best other state lies 0.3 meV per V lower. That is so slight that parallel spins are shown by convention. The gap depends on the order: in r²SCAN+U and on the same k-points, another state, with opposed spins and no net moment, has a gap that is 0.26 eV wider. The list leaves out further states, from +2.8 up.", "The electrons with a U may settle in several states, and this is the lowest that a search found in this cell."]}}